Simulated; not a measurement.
{"formula": "Ti4Cu3Ga2", "space_group": "C2/m", "property": "plasma frequency and Fermi velocity", "method": {"name": "r²SCAN", "program": "The DFT code and BoltzTraP2 26.3.1", "known_error": "In our tests on 28 metals, its plasma frequencies missed the measured ones by 13% in the median and were mostly too high, most of all in the magnets Fe and FeSn, at 1.7 and 2.6 times the measured."}, "notes": ["BoltzTraP2 interpolated the bands from 636 irreducible k-points. The sums over the Fermi surface are at 300 K, without spin–orbit coupling. The plasma frequency is Drude's, unscreened. All electrons are taken to have one mean free path λ, which isn't calculated. Correlations that make electrons heavier are left out.", "These are the figures of the magnetic order that is given, and can change much with that order.", "The remaining notes are on the crystal's structure and ground state.", "r²SCAN can give a metal moments that are too large, or that the real one lacks, and can choose the wrong order."], "structure": {"cell": {"a": 8.752, "b": 4.067, "c": 7.977, "beta": 112.82}, "sites": [["Ti", "4i", 0.0272, 0, 0.3414], ["Ti", "4i", 0.3426, 0, 0.1132], ["Cu", "2a", 0, 0, 0], ["Cu", "4i", 0.3479, 0, 0.4465], ["Ga", "4i", 0.3071, 0, 0.7524]], "relaxed_in": "r²SCAN", "starting_structure": "a calculated one from the Alexandria database"}, "values": {"plasma_frequency_eV": 2.44, "rms_fermi_velocity_1e5_m_per_s": 2.84, "resistivity_times_mean_free_path_1e-16_ohm_m2": 25.2, "lowest_plasma_frequency_eV": 1.8, "highest_plasma_frequency_eV": 3.07, "resistivity_times_mean_free_path_along_best_axis_1e-16_ohm_m2": 15.5, "resistivity_times_mean_free_path_along_worst_axis_1e-16_ohm_m2": 48.8}, "ground_state": {"method": "r²SCAN", "program": "dft", "energy_above_hull_meV_per_atom": 49, "magnetic_order": "antiferromagnetic"}, "notes_on_the_results": {"notes": ["The plasma frequency is 3.07 eV along b, 2.28 at 11° from the normal to the ab plane and 1.80 at 11° from a, with a root mean square of 2.44. On their own k-mesh, these sums have 0.41 states per eV and atom at the Fermi level.", "The resistivity times λ is 15.5 × 10⁻¹⁶ Ω m² along b, 29.3 at 4° from the normal to the ab plane and 48.8 at 4° from a, with a harmonic mean of 25.2."]}, "run_times": {"this_property": ["r²SCAN single point with band energies, 6 runs (18 atoms, 400 k-points, spin-polarised): from 72 s (bands at 91 k-points) to 2.5 min (bands at 320 k-points) on 16 vCPUs (AMD EPYC), summing to 11 min.", "BoltzTraP2, band interpolation and Boltzmann transport, 3 runs (18 atoms): from 5 s (16 bands, 91 irreducible k-points) to 6 s (18 bands, 257 irreducible k-points) on 4 vCPUs (AMD EPYC), summing to 16 s.", "Together these used 3.1 vCPU-hours."]}}